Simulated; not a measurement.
{"film": "amorphous In–Ga–Zn oxide (In:Ga:Zn = 1:1:2)", "defect": "one added H", "method": "Plane-wave PAW DFT in VASP 6.6.1, with the potentials In_d, Ga_d_GW, Zn, O and H, at 450 eV, in a periodic amorphous cell of about 72 metal atoms, made self-consistent at the one k-point (¼, ¼, ¼). Each run begins with a rough one in PBEsol, which in a charged cell gives a BRMIX warning, as it starts from neutral atoms. Every run is a single point at a structure that r²SCAN relaxed in our DFT code, in a cell that a learned potential had quenched. A defect's structure is a minimum from a search about one site. It needn't be the lowest there, nor its charge the stable one. The cell has one defect for about 100 O, and a uniform background cancels any charge. Its O are matched to the perfect film's by the least movement, which also names any vacant site, and a distance from the defect is from the nearest of that site and its H. r²SCAN and LAK are meta-GGAs, and HSE06 is a screened hybrid. A quadrupole coupling, as NMR sees it, is C_Q = eQV_zz/h, where V_zz is the largest principal value in size of the electric field gradient at the nucleus, with the atoms at rest and no spin. η is that tensor's asymmetry, from 0 to 1, and near 1 the sign of C_Q means little. Q is 2.85783 for ²H, −25.58 for ¹⁷O, 772 for ¹¹⁵In, 107 for ⁷¹Ga and 122 for ⁶⁷Zn, in mb (Pyykkö, Mol. Phys. 116, 1328, 2018), the last good to 8%. The cores are frozen, so their polarisation is left out. The atoms described are any H, any hydroxyl's O, the nearest metal to any H on metal and, where electrons are trapped, the nearby metal or pair of metals whose spheres gain most s electrons in r²SCAN. Beside an H, those must also match the metals that hold the electrons in our DFT code. If that leaves no O or no metal, the most changed one is added, which is that within 4 Å whose 1s level the defect moves most, up or down. In, Ga and Zn count as bonded to O within 2.65, 2.35 and 2.5 Å, and to H within 2.45, 2.2 and 2.25, and H to O within 1.3.", "film's_making": "The film is modelled by 8 cubic, periodic and stoichiometric cells of 162 atoms, with no surface and no hydrogen of their own. A learned potential cooled each from a melt, at 30 K/ps from 1,900 to 700 K, at no pressure. Most compositions were cooled more slowly, but those like this one then tend to crystallise. r²SCAN relaxed the cells to zero pressure, though a cube keeps a shear stress of about 1 GPa, and aged them: it put a vacancy (neutral, and +2) or a proton at each O, or a hydride beside each metal atom, relaxed, undid that and relaxed again, and kept any form that was over 0.04 eV lower with no O–O or metal–metal bond. A wider search can still find lower ones. A sputtered or ALD film isn't made so, and its structure may differ.", "known_errors": "Against PySCF's r²SCAN with all electrons in 11 small molecules, the gradients at In, Ga and Zn were on average 10 to 12% too small with the usual potentials, and 2 to 4% with semicore ones, which free the next s and p shells. With either they were about 4% too small at O, and 3% too large at H. In four cells of amorphous InGaZnO₄, semicore potentials raised In's by 10%, Ga's by 9% and Zn's by 4%. No value here is corrected for that. In five defects' cells with the usual potentials, a cutoff of 600 eV or four k-points moved an element's in r²SCAN by under 1% on average. No larger cell was tried, and no second code has repeated a film.", "lab_check": "Against seven measured couplings of Zn, Ga and O in crystalline oxides and hydroxides, r²SCAN's median miss was 20%, which misses our bar of 15%, LAK's 20% and HSE06's 18%. r²SCAN's were 20 to 26% too small at three Ga, 43% at the one Zn, and up to 17% too large at three O. With semicore potentials, which we tried afterwards, its median miss was 18%. We found none at In or H, or in a film.", "series": "Quadrupole couplings: added H atoms in amorphous In–Ga–Zn oxide (In:Ga:Zn = 1:1:2)", "cell": {"name": "cell 7, site 89", "atoms_with_no_defect": "In18 Ga18 Zn36 O90", "side_Å": 12.91, "film's_density_g/cm³": 5.67}, "charge": "−1", "hydrogen_is": "a hydroxyl", "atoms_within_4_Å_of_the_defect_or_described_below,_by_their_numbers_in_this_cell,_xyz_in_Å": "H 162: 0.00 0.00 0.00; O 120: -0.11 -0.66 -0.73; O 92: -0.11 1.01 1.33; Zn 68: 0.47 -2.43 -0.03; Zn 37: -0.46 -0.56 2.46; O 75: -1.19 1.89 -1.30; Zn 47: 0.82 2.23 -1.07; Zn 45: 1.66 -0.64 -1.93; In 6: -2.04 -0.15 -1.79; In 17: -1.94 1.90 0.79; O 89: -2.96 0.15 0.10; O 156: 2.34 1.13 -1.52; O 109: 0.08 -2.40 2.00; O 135: 2.27 -2.10 -0.83; O 100: -1.80 -2.25 -2.08; O 132: 1.89 3.01 0.49; In 15: 0.78 2.67 2.32; O 142: 0.61 -0.97 -3.59; O 136: -2.16 0.61 3.03; Ga 29: 3.10 -0.42 2.37; In 2: 2.11 -2.84 2.87", "about_this_form": ["In r²SCAN this form's highest filled level lies over the conduction edge or within 0.3 eV of it, so in a larger cell the band may take its electrons.", "Its H is bonded as at charge +1, and metals nearby trap the two further electrons. Except in Ga-rich films with no In, such forms nearly always lie over their site's form at +1 in HSE06, even with the Fermi level at the conduction edge.", "The film doesn't go back once this defect is undone, so its changes include a lasting rearrangement."], "nuclei": [{"nucleus": "²H of atom 162", "is": "a hydroxyl's H", "neighbours_(and_how_many_O_each_metal_has)": "nearest O at 0.989 and 1.68 Å; its O has Zn at 1.99 Å (4 O), Zn at 2.14 Å (5 O), In at 2.26 Å (5 O)", "C_Q_MHz": {"r²SCAN": 0.215, "LAK": 0.213, "HSE06": 0.216}, "η": {"r²SCAN": 0.04, "LAK": 0.04, "HSE06": 0.04}}, {"nucleus": "¹⁷O of atom 120", "is": "a hydroxyl's O", "neighbours_(and_how_many_O_each_metal_has)": "Zn at 1.99 Å (4 O), Zn at 2.14 Å (5 O), In at 2.26 Å (5 O); H at 0.989 Å", "from_the_defect_Å": 0.99, "in_the_perfect_film": "Ga at 1.79 Å (4 O), Zn at 2.05 Å (4 O), In at 2.15 Å (5 O), Zn at 2.39 Å (4 O)", "moved_from_there_Å": 3.37, "in_the_perfect_film_in_r²SCAN": {"C_Q_MHz": 3.14, "η": 0.64}, "C_Q_MHz": {"r²SCAN": -4.28, "LAK": -4.58, "HSE06": -4.34}, "η": {"r²SCAN": 0.67, "LAK": 0.58, "HSE06": 0.68}}, {"nucleus": "⁷¹Ga of atom 29", "is": "a metal with a share of the trapped electrons", "neighbours": "O at 1.85, 2.00 and 2.00 Å; nearest metal In at 2.67 Å", "from_the_defect_Å": 3.93, "in_the_perfect_film": "O at 1.79, 1.80, 1.89 and 1.92 Å; nearest metal In at 3.01 Å", "moved_from_there_Å": 0.32, "s_electrons_gained_in_r²SCAN": 0.13, "in_the_perfect_film_in_r²SCAN": {"C_Q_MHz": 27.1, "η": 0.87}, "C_Q_MHz": {"r²SCAN": -30.7, "LAK": -31.9, "HSE06": -32.2}, "η": {"r²SCAN": 0.81, "LAK": 0.79, "HSE06": 0.79}}, {"nucleus": "¹¹⁵In of atom 2", "is": "a metal with a share of the trapped electrons", "neighbours": "O at 2.11, 2.12, 2.25 and 2.44 Å; nearest metal Ga at 2.67 Å", "from_the_defect_Å": 4.56, "in_the_perfect_film": "O at 2.06, 2.09, 2.15, 2.27 and 2.30 Å; nearest metal Zn at 3.02 Å", "moved_from_there_Å": 0.25, "s_electrons_gained_in_r²SCAN": 0.07, "in_the_perfect_film_in_r²SCAN": {"C_Q_MHz": 323, "η": 0.51}, "C_Q_MHz": {"r²SCAN": 328, "LAK": 326, "HSE06": 348}, "η": {"r²SCAN": 0.46, "LAK": 0.47, "HSE06": 0.44}}], "other_atoms_within_4_Å": {"columns": "the atom (and its neighbours), its distance from the defect in Å, C_Q in MHz in the perfect film in r²SCAN, the same here in r²SCAN, LAK and HSE06, and η here in r²SCAN", "rows": ["O 92 (In2Zn, was In2Zn2) 1.67 -2.55 2.65 2.49 2.82 0.85", "Zn 68 (4 O) 2.47 55.0 24.1 24.4 24.4 0.92", "Zn 37 (4 O) 2.56 21.1 26.9 27.6 27.2 0.45", "O 75 (In2Zn2) 2.59 -2.21 1.58 1.38 1.75 0.37", "Zn 47 (4 O, was 5 O) 2.61 17.0 22.5 22.9 22.9 0.92", "Zn 45 (5 O, was 4 O) 2.62 30.3 16.2 16.5 16.8 0.30", "In 6 (5 O) 2.72 282 250 249 263 0.84", "In 17 (6 O) 2.82 -246 -275 -273 -291 0.64", "O 89 (In2Ga) 2.96 4.36 4.86 4.48 5.13 0.75", "O 156 (In2Zn2) 3.01 2.54 2.10 1.88 2.25 0.42", "O 109 (InZn3) 3.13 2.48 2.60 2.53 2.69 0.42", "O 135 (GaZn2) 3.20 5.65 -4.18 -3.89 -4.39 0.81", "O 100 (In3) 3.56 4.51 4.69 4.37 4.92 0.35", "O 132 (In2GaZn) 3.59 3.22 2.68 2.59 2.75 0.29", "In 15 (6 O) 3.62 147 127 126 133 0.53", "O 142 (In3Zn) 3.77 1.97 1.83 1.69 1.92 0.49", "O 136 (InGaZn2, was InGaZn) 3.77 5.50 -2.31 -2.14 -2.45 0.91"]}, "run_times": ["r²SCAN ground state, with core levels and field gradients, in VASP, 2 runs (162 to 163 atoms): 656 to 710 s each on 16 vCPUs (AMD EPYC).", "LAK ground state, with core levels and field gradients, in VASP (163 atoms): 631 s on 16 vCPUs (AMD EPYC).", "HSE06 ground state, with core levels and field gradients, in VASP (163 atoms): 3,803 s on 16 vCPUs (Intel Xeon)."]}